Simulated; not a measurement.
{"step": "O–H → H on another O, sought towards the channel's middle, in a cell of charge +1", "site": "one of the stack's own O atoms", "place": "4.0 Å into the amorphous InGaZn₄O₇ from interface 2, amorphous InGaZn₄O₇ over amorphous HfO₂", "stack": "amorphous HfO₂ on amorphous InGaZn₄O₇", "series": ["a proton's hop in amorphous InGaZn₄O₇, towards the channel's middle, in a stack of amorphous HfO₂ on amorphous InGaZn₄O₇, by its depth at interface 2, amorphous InGaZn₄O₇ over amorphous HfO₂"], "model": "The clean cell has 263 atoms and is 11.0 × 11.0 Å in the plane. It repeats 14 Å of amorphous InGaZn₄O₇ and 12 Å of amorphous HfO₂, with no vacuum. The periodic stack has 14 Å of amorphous InGaZn₄O₇ and 12 Å of amorphous HfO₂, with two abrupt interfaces and no hydrogen. Both glasses were melted and quenched together, with walls to keep their cations from mixing, on the learned potential NEP89, and then annealed on the learned potential PET-MAD, while a restraint kept the layers from polarising along the normal. This one was chosen from 10 that r²SCAN relaxed, by their energies, gaps, built-in fields and odd coordinations. r²SCAN aged it by keeping whichever of 560 local disturbances lowered it, and relaxed its atoms and its period at a fixed area. It is one model of many possible local structures.", "method": "Plane-wave PAW DFT in our DFT code, with waves that fade out about a cutoff of 510 eV and end at 561, the one k-point (¼, ¼, ¼) and 0.01 eV of Gaussian smearing. A model of springs sketched routes for this step, with its possible partners and the sides from which they meet. A learned potential followed those, and proposed 3 routes. The meta-GGA r²SCAN took a single point at each one's top, and relaxed the ends of the lowest 2, with all atoms free in a fixed lattice. It ran a climbing-image nudged elastic band of five inner images on 1 of them. The screened hybrid HSE06 then relaxed that route's ends and band again. The values in the double range-separated hybrid HISS are single points on HSE06's structures. A charge's periodic images are removed by this study's own solution of Komsa and Pasquarello's model for layered dielectrics. A band edge is the bulk's in the same functional, lined up by the potential in its layer. Every functional's start, top and end were solved with a search for lower electronic states. This is one step at one site of one model, and another mechanism can be lower. The energies have no vibrations, tunnelling or temperature.", "known_errors": "Against 10 measured activation energies of H₂'s reaction with dangling bonds and of the H's loss, with zero-point terms, HSE06 was 0.35 eV off on average (16% of their size). That missed our marks, but beat predicting no change between like cases. The others' mean misses were: HISS 0.36 eV (17%), r²SCAN 0.39 eV (18%). At the Si and Ge of a channel, its barriers counted from H₂ in the gas were on average 0.33 eV too low (21%), and its energies to free an H atom 0.48 eV too high (18%). Some of the measured barriers count from H₂ dissolved in the oxide, which could move that first error by 0.1 eV (6%) either way. Those are all in Si, SiGe, SiC or SiO₂, and no other material's, passivant's or step's energy was checked. In 162 cases drawn at random, a wider search from another seed found a top over 0.1 eV lower in r²SCAN for 11, by up to 1.05 eV (65% of its barrier). In 124 cases, VASP's r²SCAN barrier on the same structures differed by 0.01 eV on average (0.9%).", "conventions": "The reaction energy is the end's less the start's. Each is this route's own local minimum, with the reactants or the products side by side, and their lowest form can lie well under it. Atoms keep their numbers in the clean stack, but for added ones and the site's own H, which follow those, and z runs across the layers. Each near atom is given in one periodic image, so a bond may cross the cell's edge. An IAO charge is an atom's charge in our DFT code's intrinsic atomic orbitals. This thin cell's gap is wider than the bulk's, so it can hold a carrier on atoms that it would leave in a thick layer.", "bonds_in_HSE06": {"broken": ["Zn38–O209", "Zn52–O203", "O93–H264", "Hf179–O198"], "formed": ["Zn38–O93", "O203–H264"]}, "barrier_eV": {"HSE06": 0.36, "HISS": 0.37, "r²SCAN": 0.41}, "reverse_barrier_eV": {"HSE06": 0.18, "HISS": 0.24, "r²SCAN": 0.17}, "reaction_energy_eV": {"HSE06": 0.18, "HISS": 0.12, "r²SCAN": 0.24}, "agreement_of_the_functionals": {"spread_of_the_barrier": "0.05 eV, or 14% of HSE06's barrier", "all_give_the_reaction_energy_one_sign": true}, "paths": {"HSE06": {"distance_along_it_angstrom": [0.0, 0.46, 1.11, 1.61, 2.08, 2.57, 3.11], "uncorrected_energy_eV": [0.0, 0.06, 0.19, 0.24, 0.28, 0.38, 0.19], "lengths_angstrom": {"Zn38–O93": [2.95, 2.87, 2.83, 2.74, 2.5, 2.29, 2.11], "Zn38–O209": [2.05, 2.12, 2.18, 2.31, 2.61, 2.86, 3.01], "Zn52–O203": [2.08, 2.12, 2.38, 2.73, 2.9, 2.95, 3.12], "O93–H264": [0.97, 0.96, 0.97, 0.98, 1.0, 1.18, 1.68], "Hf179–O198": [2.55, 2.77, 2.71, 2.92, 3.17, 3.27, 3.29], "O203–H264": [2.63, 2.34, 1.85, 1.71, 1.62, 1.25, 0.99]}}, "r²SCAN": {"distance_along_it_angstrom": [0.0, 0.5, 0.99, 1.46, 1.97, 2.42, 2.96], "uncorrected_energy_eV": [0.0, 0.07, 0.18, 0.28, 0.35, 0.42, 0.25], "lengths_angstrom": {"Zn38–O93": [2.94, 2.82, 2.61, 2.48, 2.4, 2.26, 2.11], "Zn38–O209": [2.05, 2.14, 2.33, 2.5, 2.64, 2.82, 2.95], "Zn52–O203": [2.06, 2.09, 2.15, 2.44, 2.81, 2.93, 3.11], "O93–H264": [0.97, 0.97, 0.97, 0.98, 1.01, 1.18, 1.66], "Hf179–O198": [2.6, 2.85, 3.0, 3.11, 3.22, 3.28, 3.29], "O203–H264": [2.62, 2.3, 1.94, 1.73, 1.6, 1.26, 1.0]}}}, "hydrogen's_vibrations_in_r²SCAN": {"moving_atoms_with_all_others_held": ["H264"], "harmonic_modes_per_cm": {"start": [685, 1013, 3445], "top": ["543i", 1361, 1459], "end": [893, 1290, 2882]}, "zero_point_energy_to_add_eV": {"barrier": {"H": -0.144, "D": -0.102}, "reverse_barrier": {"H": -0.139, "D": -0.098}, "reaction_energy": {"H": -0.005, "D": -0.003}}}, "rates": {"about": "Estimates as (kT/h) exp(−barrier/kT), with any zero-point term above, and with no entropy or tunnelling. They are for atoms that already lie as at that end, so the supply of a reactant isn't in them. A barrier under 0.15 eV has none, nor has a path with no top between its ends, or an end that is held or that lies over a dip. The isotope ratio is from the harmonic partition functions of the modes above. An error of 0.1 eV is a factor of 18 at 125 °C, and of 6 at 400 °C.", "forward at 125 °C": {"log10_per_second": {"HSE06": 10.2, "HISS": 10.1, "r²SCAN": 9.6}, "spread_in_decades": 0.6, "rate_over_that_with_D_for_every_moving_H": 3.8}, "forward at 400 °C": {"log10_per_second": {"HSE06": 11.5, "HISS": 11.5, "r²SCAN": 11.2}, "spread_in_decades": 0.3, "rate_over_that_with_D_for_every_moving_H": 2.4}}, "electrons_in_HSE06": {"gap of amorphous InGaZn₄O₇, eV": 2.47, "start": {"iao_charges": {"H264": 0.36, "O93": -0.89, "O203": -1.21}}, "top": {"iao_charges": {"H264": 0.34, "O93": -0.98, "O203": -1.09}}, "end": {"iao_charges": {"H264": 0.35, "O93": -1.09, "O203": -0.99}}}, "ends_in_HSE06": {"start": [{"atom": "H264", "bonds_angstrom": {"O93": 0.968}}, {"atom": "O93", "bonds_angstrom": {"H264": 0.968, "Ga1": 1.843, "Zn52": 2.056}, "bond_angles_degrees": [104.6, 107.8, 133.5]}, {"atom": "O203", "bonds_angstrom": {"Zn44": 1.933, "Zn56": 1.939, "Zn52": 2.084, "In12": 2.181}, "bond_angles_degrees": [90.4, 98.3, 101.9, 112.2, 121.5, 130.6]}], "end": [{"atom": "H264", "bonds_angstrom": {"O203": 0.995}}, {"atom": "O93", "bonds_angstrom": {"Ga1": 1.823, "Zn52": 1.908, "Zn38": 2.111}, "bond_angles_degrees": [112.2, 116.4, 121.7]}, {"atom": "O203", "bonds_angstrom": {"H264": 0.995, "Zn56": 1.965, "Zn44": 2.032, "In12": 2.203}, "bond_angles_degrees": [89.2, 91.5, 97.4, 98.6, 124.8, 160.1]}]}, "near_atoms_in_HSE06_angstrom": {"start": {"H264": [-0.73, -0.66, -1.0], "O93": [-0.33, -1.38, -0.49], "O203": [0.78, 1.0, 0.36], "Zn52": [1.63, -0.81, -0.24], "Zn56": [0.43, 0.26, 2.12], "In12": [-0.5, 2.15, -0.97], "Ga1": [-1.61, -2.06, 0.64], "O235": [1.74, -1.22, 1.74], "O189": [-1.6, 0.68, -2.23], "Zn38": [-0.96, -0.86, -3.33], "O134": [1.17, 2.14, -2.08], "Zn44": [2.11, 2.3, 0.86], "O221": [-2.99, -0.76, 0.46], "O106": [-1.39, 0.02, 2.72], "O226": [0.93, -1.1, -3.08], "Zn23": [-3.26, 0.75, -0.95], "O79": [-0.97, -2.6, 2.29], "O107": [-2.49, 2.43, -0.27], "O252": [2.75, -2.16, -1.07], "Zn51": [1.25, -2.93, -2.2], "O204": [-2.09, -3.69, -0.06], "O246": [1.1, 3.45, 2.25], "O198": [-2.44, -2.11, -3.6], "O193": [-0.1, -4.2, -1.77], "O209": [-0.57, -0.98, -5.34], "Hf179": [-2.46, -1.68, -6.12]}, "top, those over 0.1 Å from the start": {"H264": [0.0, 0.0, 0.0], "O93": [-0.23, -1.1, -0.39], "O203": [0.33, 1.08, 0.52], "Zn52": [1.69, -1.45, -0.13], "Zn56": [0.42, 0.23, 2.25], "In12": [-0.59, 2.27, -1.0], "Ga1": [-1.53, -1.96, 0.61], "O189": [-1.62, 0.83, -2.2], "Zn38": [-0.86, -0.92, -2.58], "O134": [1.26, 2.02, -1.81], "Zn44": [1.94, 2.25, 0.77], "O106": [-1.43, 0.04, 2.82], "O107": [-2.6, 2.54, -0.29], "O252": [2.88, -2.34, -1.21], "Zn51": [1.35, -3.06, -2.42], "O204": [-2.02, -3.61, -0.04], "O198": [-2.35, -2.07, -3.01], "O209": [-0.57, -1.04, -5.42], "Hf179": [-2.39, -1.62, -6.24]}, "end, those over 0.1 Å from the start": {"H264": [0.19, 0.36, 0.09], "O93": [-0.23, -1.18, -0.44], "O203": [0.28, 1.19, 0.62], "Zn52": [1.63, -1.52, -0.15], "Zn56": [0.42, 0.17, 2.29], "In12": [-0.61, 2.33, -1.04], "Ga1": [-1.52, -1.96, 0.59], "O189": [-1.6, 0.84, -2.18], "Zn38": [-0.84, -0.95, -2.45], "O134": [1.28, 1.96, -1.71], "Zn44": [1.99, 2.28, 0.8], "O106": [-1.43, 0.04, 2.84], "O107": [-2.61, 2.55, -0.3], "O252": [2.89, -2.34, -1.21], "Zn51": [1.35, -3.06, -2.43], "O198": [-2.34, -2.06, -2.98], "O209": [-0.57, -1.05, -5.44], "Hf179": [-2.38, -1.61, -6.25]}}, "run_times": ["r²SCAN relaxation in our DFT code (263 atoms): 108 s on 16 vCPUs (AMD EPYC).", "r²SCAN single point with a search for lower states in our DFT code, 4 runs (263 to 264 atoms): 173 to 339 s each on 32 vCPUs (AMD EPYC).", "sketches of the reaction's routes from a model of springs: 5 s on 2 vCPUs (AMD EPYC).", "searches for saddles and their ends with a learned potential, and not DFT (264 atoms): 23 s on one shared H100.", "r²SCAN single point in our DFT code, 3 runs (264 atoms): 116 to 135 s each on 16 vCPUs (AMD EPYC).", "r²SCAN relaxation of a reaction's end in our DFT code, 4 runs (264 atoms): 236 to 341 s each on 16 vCPUs (AMD EPYC).", "r²SCAN elastic band in our DFT code (264 atoms): 748 s on 32 vCPUs (AMD EPYC).", "HSE06 relaxation in our DFT code (263 atoms): 42 s on one H200.", "HSE06 single point with a search for lower states in our DFT code (263 atoms): 1,211 s on 32 vCPUs (AMD EPYC).", "HSE06 relaxation of a reaction's end in our DFT code, 2 runs (264 atoms): 22 to 27 s each on one H200.", "HSE06 elastic band in our DFT code (264 atoms): 119 s on one H200.", "HSE06 single point with a search for lower states in our DFT code, 3 runs (264 atoms): 63 to 66 s each on one H100.", "HISS single point with a search for lower states in our DFT code, 3 runs (264 atoms): 79 to 103 s each on one H200.", "HISS single point with a search for lower states in our DFT code (263 atoms): 1,617 s on 32 vCPUs (AMD EPYC).", "r²SCAN displacements of hydrogen in our DFT code, 3 runs (264 atoms): 295 to 420 s each on 16 vCPUs (AMD EPYC)."]}